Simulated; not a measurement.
{"series": "Ions by the loss of CO from M(CO)(NH3), in the gas", "what_changes": "the central atom, M", "about": "These values are gathered from the members' own records, and the series may have further members that aren't given here. A pair of members is compared in the methods that have both. The methods disagree on it if two put it in opposite orders, each by more than any stated margin, and it's otherwise too close to tell if one is within that margin. Signs are counted likewise. A percentage is null where the mean size is within the margin. Agreement between methods doesn't show that they're right.", "quantities": [{"quantity": "the threshold at 0 K of dissociative ionisation, in eV", "methods_and_checks": ["A threshold is the least energy that an electron has to bring for the parts at rest, with no barrier or resonance calculated, and a negative one means that the step gives out energy. Single points in PySCF, in a triple-zeta basis with diffuse functions (quadruple zeta for CCSD(T)), on ωB97X-D3(BJ) structures, with a shared spin–orbit shift and, unless the value is vertical, zero-point energy. A member may never have been made. Each ion has the lowest form that any start reached. Other isomers weren't searched for, and may lie lower. The check that follows covers only the members that are marked as within it. On 16 measured thresholds of dissociative ionisation (of halomethanes, three hydrides and three carbonyls), ωB97M-V is off by a mean of 0.25 eV (2.1%), which passes the limit of 3% that was set beforehand, as do its trends."], "agreement": {"margin": 0.05, "all methods": {"on_each_pair's_order": {"agree": 10, "disagree": 0}}, "PBE0-D3(BJ) against ωB97M-V": {"on_each_pair's_order": {"agree": 10, "disagree": 0}, "mean_difference": 0.376, "mean_absolute_difference_as_percent_of_the_mean_size": 4.7}, "r²SCAN-D4 against ωB97M-V": {"on_each_pair's_order": {"agree": 10, "disagree": 0}, "mean_difference": 0.652, "mean_absolute_difference_as_percent_of_the_mean_size": 8.1}, "B2GP-PLYP-D3(BJ) against ωB97M-V": {"on_each_pair's_order": {"agree": 10, "disagree": 0}, "mean_difference": 0.418, "mean_absolute_difference_as_percent_of_the_mean_size": 5.2}, "CCSD(T) against ωB97M-V": {"on_each_pair's_order": {"agree": 10, "disagree": 0}, "mean_difference": 0.27, "mean_absolute_difference_as_percent_of_the_mean_size": 3.8}}}, {"quantity": "the threshold at 0 K of dissociative attachment, with the electron on what remains, in eV"}]}